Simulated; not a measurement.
{"formula": "Ru(HF2)F3", "space_group": "C2/c", "property": "Bader charges", "method": {"name": "r²SCAN+rVV10, with Bader's analysis of the density", "program": "our DFT code", "known_error": "In our tests on over 100 crystals, our DFT code's and VASP's mean charges of an element differed by 0.01 e in the median, and by about 0.3 e at most, in perchlorates, where our DFT code's match a calculation with all the electrons."}, "notes": ["Sites are numbered by element in the order of the structure's list, and are given only where an element's atoms differ by 0.05 e or more.", "A Bader charge is not an oxidation state: in a salt it's usually smaller, and in an alloy it also counts how the atoms share the space.", "Our own script averages the atoms' charges, and gives any maximum of the density on a bond between two like atoms of a non-metal or metalloid to those atoms.", "The remaining notes are on the crystal's structure and ground state.", "Without a U, the gap in r²SCAN+rVV10 of a compound with moments on an open d shell can be several times too narrow.", "r²SCAN+rVV10 can choose the wrong magnetic order, or give one to a crystal that really has none."], "caution": "The crystal's structure or ground state is in some doubt; see the notes after the results.", "values": {"mean_charges_e": {"Ru": 2.2, "H": 0.74, "F": -0.59}, "charges_of_unlike_sites_e": {"F1": -0.58, "F2": -0.65, "F3": -0.53}, "mean_basin_volumes_Å3": {"Ru": 10.7, "H": 0.8, "F": 14.1}}, "structure": {"cell": {"a": 9.107, "b": 5.659, "c": 7.218, "beta": 118.06}, "sites": [["Ru", "4a", 0, 0, 0], ["H", "4e", 0, 0.3307, 0.25], ["F", "4e", 0, 0.8533, 0.25], ["F", "8f", 0.0544, 0.3136, 0.4273], ["F", "8f", 0.2223, 0.0685, 0.1568]], "relaxed_in": "r²SCAN+rVV10", "starting_structure": "a calculated one from the Alexandria database"}, "ground_state": {"method": "r²SCAN+rVV10", "program": "our DFT code", "energy_above_hull_meV_per_atom": 17, "magnetic_order": "antiferromagnetic"}, "notes_on_the_results": {"notes": ["The remaining notes are on the crystal's structure and ground state.", "The ground state leaves out spin–orbit coupling, which is strong on Ru, and can change or remove the moments, and with them the order and any gap."]}, "run_times": {"this_property": ["Our DFT code, r²SCAN+rVV10 single point with Bader charges (28 atoms, 120 k-points, spin-polarised): 36 s on 16 vCPUs (Intel Xeon)."]}}